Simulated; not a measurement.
{"property": "hyperfine couplings of a paramagnetic defect, as ESR and ENDOR would see them", "host": "α-quartz SiO₂", "formula": "SiO2", "defect": "S on a site of O next to a vacancy of Si", "symbol": "S_O–v_Si", "charge": -1, "spin_S": "1/2", "method": "Every coupling is calculated by DFT, and not measured, in the plane-wave PAW program VASP 6.6.1 (a patched build), with the tensors as in Szász, Hornos, Marsman and Gali (Phys. Rev. B 88, 075202). Each is under its method's name: the screened hybrid HSE06; DD-PBE0, an unscreened hybrid with a share of 1/ε∞ = 0.417 of exact exchange (with ε∞ from r²SCAN in our DFT code); the meta-GGA r²SCAN; or the GGA PBEsol. With less exact exchange a trapped carrier tends to spread further. The cell has 144 sites, on r²SCAN's lattice from our DFT code, with the Γ point alone, a cutoff of 400 eV and the PAW files O, S_GW and Si_GW. The starting structure and the spin came from an earlier search over sites, shapes and spins, in r²SCAN and HSE06 in our DFT code. HSE06 relaxed it at that spin, aiming at forces under 0.05 eV/Å. Each method was then made self-consistent at that one structure and spin, from HSE06's orbitals. The contact term includes VASP's perturbative term for the core's polarisation at O, which VASP finds with a GGA's potential in every method. It leaves out the frozen core's polarisation at S and Si. The calculation is scalar-relativistic, with no spin–orbit coupling, and so has no g shift and no orbital term. It has no vibrations either. Nuclear spins, moments and abundances are from EasySpin's table, after Stone (IAEA INDC(NDS)-0658 and 0650).", "lab_check": "For nuclei other than transition-metal guests' own, the method passed its check against 73 measured couplings of 45 centres: HSE06's median error in a coupling's size was 7%, with 65 within 30%. DD-PBE0's was 7%, r²SCAN's 10% and PBEsol's 19%. HSE06's median error in 16 measured quadrupole couplings' sizes was 8%, and 58 of 71 centres had the point group of their source's model. Signs weren't checked, and many of the measured values were read from abstracts or from others' tables. Another 8 measured centres have no finished calculation.", "known_error": "In tests in HSE06 on a few centres, the largest coupling of the atom with the most spin changed by up to 7% in a cell twice as large (5 centres, in SiC, AlN, Si₃N₄ and HfO₂), by up to 3% with a higher cutoff and finer grids (9 centres), and by under 1% when relaxed further (10). In the first two of those tests, weaker couplings changed by up to 11% and 6%. All of those were at the Γ point. For five more centres in smaller cells of InGaZnO₄, In₂O₃ and ZnO, three of them at a mean-value point, the higher cutoff and finer grids changed none by over 4%. In narrower gaps the spin reaches further, and the errors are larger: for Se⁺ in Si, in PBEsol, 512 sites on a mesh changed the nearest Si's coupling by about 20%, and a weaker one by over a factor of two. Each PAW file was tested on a few small radicals or free ions, against all-electron X2C in PySCF in the same functional, with the coupling's operator by our own code. Each isotope below has VASP's error in a for the worst test with s-like spin, and for the worst with pure p or d spin, whose a comes from polarisation alone, where there was such a test. Those errors are percentages of the all-electron HSE06 value, and a positive one lies on the side away from zero. With p or d spin, much of r²SCAN's and PBEsol's difference from HSE06 in a is this error in the core's treatment, so b and the atoms' spins compare the functionals more fairly. The field gradients weren't tested in that way. Quadrupole couplings of B, Zn, Ga, Ge and In may be somewhat off. Searching 61 defects again, with three times the random moves, found a lower state at 7 of their 183 stable charges (4%).", "definitions": "Couplings are for H = S·A·I, with the state's whole spin S, and include the sign of the isotope's magnetic moment. The isotropic part a is the contact term. The axial part b is half of the dipolar principal value of largest size, so an axial tensor has a + 2b along its axis and a − b across it. At g = 2, 28.0 MHz splits a line by 1 mT. Vzz is the electric field gradient's principal value of largest size, and η is |Vxx − Vyy|/|Vzz|. In the methods other than HSE06, b and Vzz are from the principal values whose axes lie nearest to HSE06's. An atom's spin is the net spin, in electrons, of all the space that is nearer to it than to any other atom, so a vacancy's is shared among its neighbours. The parts by angular momentum are those within its PAW sphere, which misses much of a diffuse orbital and can take in some of a neighbour's. Places are in Å from the defect's middle. They and the axes are in the Cartesian frame of the primitive cell below. A small v is a vacancy.", "notes": ["In the search this charge was never the lowest, at any Fermi level in the gap, so it would be seen only out of equilibrium, as after light or irradiation."], "structure_in_HSE06": {"in_words": "One O lies between the sites, with 2 Si at 1.61 to 1.80 Å. One S lies 0.99 Å from a 2-fold site of O, with 1 O at 1.63 Å and 1 Si at 2.26 Å. A 2-fold site of O is empty, 1.04 Å from the O and 2.97 Å from the S. A 4-fold site of Si is empty, 1.81 Å from the O and 1.48 Å from the S. The two empty sites are 1.61 Å apart. Those two atoms are 2.74 Å apart. A host's atom between the sites, with an empty site beside it, has sometimes just swung aside, with its bonds whole.", "atoms_as_element_x_y_z_spin": ["O -0.80 0.86 -0.06 0.00", "S 0.27 -1.49 0.86 0.56", "Si -1.03 1.49 -1.52 0.00", "O 1.47 -0.39 0.98 0.07", "O 0.58 -1.42 -1.34 0.29", "Si -1.58 -0.23 1.13 0.01", "O 0.22 2.06 -2.48 0.00", "O -1.57 0.74 2.43 0.01"]}, "spin_on_all_atoms_by_element": {"HSE06": {"O": 0.41, "S": 0.56, "Si": 0.03}, "DD-PBE0": {"O": 0.4, "S": 0.58, "Si": 0.02}, "r²SCAN": {"O": 0.42, "S": 0.56, "Si": 0.02}, "PBEsol": {"O": 0.43, "S": 0.54, "Si": 0.04}}, "isotopes": {"³³S": {"I": "3/2", "γ/2π_MHz/T": 3.272, "Q_barn": -0.0678, "natural_abundance_percent": 0.76, "tests_on_radicals": {"with s-like spin": {"all_electron_a_in_HSE06_MHz": 230, "VASP's_error_percent": {"HSE06": 1, "r²SCAN": -3, "PBEsol": 3}}, "with pure p spin": {"all_electron_a_in_HSE06_MHz": 34.3, "VASP's_error_percent": {"HSE06": -1, "r²SCAN": -18, "PBEsol": 18}}, "VASP's_error_in_b_in_HSE06_percent": 0}}, "¹⁷O": {"I": "5/2", "γ/2π_MHz/T": -5.774, "Q_barn": -0.0256, "natural_abundance_percent": 0.038, "tests_on_radicals": {"with s-like spin": {"all_electron_a_in_HSE06_MHz": -275, "VASP's_error_percent": {"HSE06": 3, "r²SCAN": 15, "PBEsol": 6}}, "with pure p spin": {"all_electron_a_in_HSE06_MHz": -58.8, "VASP's_error_percent": {"HSE06": 5, "r²SCAN": 69, "PBEsol": 19}}, "VASP's_error_in_b_in_HSE06_percent": 2}}, "²⁹Si": {"I": "1/2", "γ/2π_MHz/T": -8.465, "natural_abundance_percent": 4.6832, "tests_on_radicals": {"with s-like spin": {"all_electron_a_in_HSE06_MHz": -416, "VASP's_error_percent": {"HSE06": 1, "r²SCAN": -5, "PBEsol": 2}}, "with pure p spin": {"all_electron_a_in_HSE06_MHz": -145, "VASP's_error_percent": {"HSE06": 3, "r²SCAN": -15, "PBEsol": 8}}, "VASP's_error_in_b_in_HSE06_percent": -1}}}, "about_the_shells": "No symmetry was imposed on the runs. The approximate point group has those of the crystal's operations that keep the nearby atoms within 0.07 Å (0.2 Å in a flexible network, if its bonds match), and the main spins and their couplings within 15%, in HSE06 or on a mesh if one was run. Spins and tensors are averaged over it, since the supercell and its k-point often have less symmetry than the defect. Where they split like nuclei by more than that, the group found is too low. A shell is the nuclei of one element that lie about as far from the defect's middle and whose principal values match within about 5% of the largest, by symmetry or by chance. Its values are their mean, and its place, neighbours and axis are those of one of them. Only the defect's own atoms, those with the most spin and the most strongly coupled are given, and none that lies nearly as close to the defect's image in the next cell. The values are for one frozen structure, whose spin can be gathered on fewer atoms than ESR finds. A real centre that hops or tunnels between like distortions shows their average, and one on another of the host's sites may differ.", "approximate_point_group": "C1", "shells": [{"nucleus": "³³S", "count": 1, "role": "the defect's own and the one with the most spin in HSE06", "place_Å": "0.27 -1.49 0.86", "neighbours": "1 O at 1.63 Å and 1 Si at 2.26 Å", "spin_on_each_atom": {"HSE06": 0.563, "DD-PBE0": 0.577, "r²SCAN": 0.557, "PBEsol": 0.537}, "spin_in_its_sphere_in_HSE06": {"s": 0.023, "p": 0.367, "d": 0.009}, "isotropic_a_MHz": {"HSE06": 74.6, "DD-PBE0": 93.2, "r²SCAN": 94.6, "PBEsol": 53.0}, "axial_b_MHz": {"HSE06": 64.9, "DD-PBE0": 67.2, "r²SCAN": 63.2, "PBEsol": 60.4}, "principal_values_in_HSE06_MHz": [204, 12.1, 7.37], "axis_of_b_in_HSE06": "0.05 0.12 0.99", "quadrupole_coupling_eQVzz/h_MHz": {"HSE06": -44.9, "DD-PBE0": -45.3, "r²SCAN": -44.1, "PBEsol": -43.4}, "η_in_HSE06": 0.57}, {"nucleus": "¹⁷O", "count": 1, "role": "the defect's own", "place_Å": "-0.80 0.86 -0.06", "from_the_nearest_atom_with_the_most_spin_Å": 2.74, "neighbours": "2 Si at 1.61 to 1.80 Å", "spin_on_each_atom": {"HSE06": 0.002, "DD-PBE0": 0.001, "r²SCAN": 0.002, "PBEsol": 0.003}, "spin_in_its_sphere_in_HSE06": {"p": 0.001}, "isotropic_a_MHz": {"HSE06": 1.97, "DD-PBE0": 2.08, "r²SCAN": 2.44, "PBEsol": 1.99}, "core's_part_of_a_in_HSE06_MHz": 0.28, "axial_b_MHz": {"HSE06": -0.69, "DD-PBE0": -0.62, "r²SCAN": -0.8, "PBEsol": -0.85}, "principal_values_in_HSE06_MHz": [2.82, 2.5, 0.59], "axis_of_b_in_HSE06": "-0.21 0.91 0.35", "quadrupole_coupling_eQVzz/h_MHz": {"HSE06": -6.67, "DD-PBE0": -6.79, "r²SCAN": -6.47, "PBEsol": -6.3}, "η_in_HSE06": 0.2}, {"nucleus": "¹⁷O", "count": 1, "place_Å": "0.58 -1.42 -1.34", "from_the_nearest_atom_with_the_most_spin_Å": 2.22, "neighbours": "1 Si at 1.58 Å", "spin_on_each_atom": {"HSE06": 0.287, "DD-PBE0": 0.291, "r²SCAN": 0.281, "PBEsol": 0.271}, "spin_in_its_sphere_in_HSE06": {"s": 0.018, "p": 0.239}, "isotropic_a_MHz": {"HSE06": -137, "DD-PBE0": -153, "r²SCAN": -147, "PBEsol": -115}, "core's_part_of_a_in_HSE06_MHz": 37.6, "axial_b_MHz": {"HSE06": -46.0, "DD-PBE0": -47.6, "r²SCAN": -45.2, "PBEsol": -41.4}, "principal_values_in_HSE06_MHz": [-229, -91.2, -90.4], "axis_of_b_in_HSE06": "-0.23 -0.25 0.94", "quadrupole_coupling_eQVzz/h_MHz": {"HSE06": -5.12, "DD-PBE0": -5.23, "r²SCAN": -5.03, "PBEsol": -4.74}, "η_in_HSE06": 0.79}, {"nucleus": "¹⁷O", "count": 1, "place_Å": "1.47 -0.39 0.98", "from_the_nearest_atom_with_the_most_spin_Å": 1.63, "neighbours": "1 S at 1.63 Å and 1 Si at 1.65 Å", "spin_on_each_atom": {"HSE06": 0.067, "DD-PBE0": 0.062, "r²SCAN": 0.074, "PBEsol": 0.079}, "spin_in_its_sphere_in_HSE06": {"s": 0.001, "p": 0.049}, "isotropic_a_MHz": {"HSE06": -3.88, "DD-PBE0": -5.03, "r²SCAN": -10.2, "PBEsol": -2.0}, "core's_part_of_a_in_HSE06_MHz": 9.3, "axial_b_MHz": {"HSE06": -12.9, "DD-PBE0": -12.5, "r²SCAN": -13.9, "PBEsol": -13.7}, "principal_values_in_HSE06_MHz": [-29.8, 10.1, 8.0], "axis_of_b_in_HSE06": "-0.41 -0.12 0.90", "quadrupole_coupling_eQVzz/h_MHz": {"HSE06": -10.0, "DD-PBE0": -10.3, "r²SCAN": -9.86, "PBEsol": -9.4}, "η_in_HSE06": 0.3}, {"nucleus": "²⁹Si", "count": 1, "place_Å": "-1.58 -0.23 1.13", "from_the_nearest_atom_with_the_most_spin_Å": 2.26, "neighbours": "4 O at 1.62 to 1.83 Å and 1 S at 2.26 Å", "spin_on_each_atom": {"HSE06": 0.013, "DD-PBE0": 0.01, "r²SCAN": 0.011, "PBEsol": 0.017}, "spin_in_its_sphere_in_HSE06": {"s": -0.002, "p": -0.001, "d": 0.002}, "isotropic_a_MHz": {"HSE06": 17.2, "DD-PBE0": 19.5, "r²SCAN": 21.7, "PBEsol": 14.0}, "axial_b_MHz": {"HSE06": -1.09, "DD-PBE0": -1.04, "r²SCAN": -1.21, "PBEsol": -1.24}, "principal_values_in_HSE06_MHz": [18.9, 17.7, 15.0], "axis_of_b_in_HSE06": "0.74 0.02 0.67"}, {"nucleus": "¹⁷O", "count": 1, "place_Å": "-2.17 -1.64 2.14", "from_the_nearest_atom_with_the_most_spin_Å": 2.77, "neighbours": "2 Si at 1.60 to 1.83 Å", "spin_on_each_atom": {"HSE06": 0.014, "DD-PBE0": 0.013, "r²SCAN": 0.015, "PBEsol": 0.019}, "spin_in_its_sphere_in_HSE06": {"s": 0.001, "p": 0.007}, "isotropic_a_MHz": {"HSE06": -4.56, "DD-PBE0": -4.05, "r²SCAN": -4.74, "PBEsol": -5.33}, "core's_part_of_a_in_HSE06_MHz": 1.24, "axial_b_MHz": {"HSE06": -2.06, "DD-PBE0": -1.89, "r²SCAN": -2.38, "PBEsol": -2.47}, "principal_values_in_HSE06_MHz": [-8.67, -2.57, -2.43], "axis_of_b_in_HSE06": "0.95 0.14 0.27", "quadrupole_coupling_eQVzz/h_MHz": {"HSE06": -6.51, "DD-PBE0": -6.61, "r²SCAN": -6.25, "PBEsol": -6.14}, "η_in_HSE06": 0.17}, {"nucleus": "¹⁷O", "count": 1, "place_Å": "2.54 -2.01 -3.11", "from_the_nearest_atom_with_the_most_spin_Å": 4.6, "neighbours": "2 Si at 1.61 to 1.65 Å", "spin_on_each_atom": {"HSE06": 0.011, "DD-PBE0": 0.01, "r²SCAN": 0.013, "PBEsol": 0.015}, "spin_in_its_sphere_in_HSE06": {"p": 0.009}, "isotropic_a_MHz": {"HSE06": -3.68, "DD-PBE0": -3.38, "r²SCAN": -4.98, "PBEsol": -4.49}, "core's_part_of_a_in_HSE06_MHz": 1.58, "axial_b_MHz": {"HSE06": -2.12, "DD-PBE0": -1.93, "r²SCAN": -2.43, "PBEsol": -2.45}, "principal_values_in_HSE06_MHz": [-7.92, -1.61, -1.5], "axis_of_b_in_HSE06": "0.82 -0.38 -0.43", "quadrupole_coupling_eQVzz/h_MHz": {"HSE06": -5.34, "DD-PBE0": -5.44, "r²SCAN": -5.1, "PBEsol": -5.07}, "η_in_HSE06": 0.28}, {"nucleus": "²⁹Si", "count": 1, "place_Å": "1.53 -2.55 -1.93", "from_the_nearest_atom_with_the_most_spin_Å": 3.23, "neighbours": "4 O at 1.58 to 1.65 Å", "spin_on_each_atom": {"HSE06": 0.011, "DD-PBE0": 0.008, "r²SCAN": 0.011, "PBEsol": 0.014}, "spin_in_its_sphere_in_HSE06": {"p": 0.003, "d": 0.006}, "isotropic_a_MHz": {"HSE06": 0.92, "DD-PBE0": 4.38, "r²SCAN": 0.57, "PBEsol": -3.71}, "axial_b_MHz": {"HSE06": -2.79, "DD-PBE0": -2.7, "r²SCAN": -2.87, "PBEsol": -2.86}, "principal_values_in_HSE06_MHz": [-4.65, 4.23, 3.18], "axis_of_b_in_HSE06": "-0.49 0.82 -0.29"}], "agreement_between_methods": {"about": "Each is against HSE06. The overlap is 1 − Σ|s − s′|/Σ(|s| + |s′|) over all atoms, and is 1 where their spins are the same. The counts and the mean are over the shells above that have a principal value of 5 MHz or more in HSE06, and the mean is of the changes' sizes, in the principal value whose axis lies nearest to that of HSE06's largest.", "DD-PBE0": {"overlap_of_the_atoms'_spins": 0.98, "shells_with_the_same_sign_of_a": "6 of 6", "same_strongest_shell": true, "mean_change_in_the_largest_principal_value_percent": 9}, "r²SCAN": {"overlap_of_the_atoms'_spins": 0.99, "shells_with_the_same_sign_of_a": "6 of 6", "same_strongest_shell": true, "mean_change_in_the_largest_principal_value_percent": 17}, "PBEsol": {"overlap_of_the_atoms'_spins": 0.96, "shells_with_the_same_sign_of_a": "6 of 6", "same_strongest_shell": true, "mean_change_in_the_largest_principal_value_percent": 14}}, "host_crystal": {"space_group": "P3_221", "primitive_cell_Å": ["4.9192 0.0000 0.0000", "-2.4596 4.2602 0.0000", "0.0000 0.0000 5.4160"], "supercell_matrix": [[-2, 1, 0], [-2, -3, 0], [2, 1, 2]], "nearest_image_Å": 13}, "run_times": ["a rough start in PBEsol or PBEsol+U, an HSE06 relaxation, and the couplings in HSE06 and then in the three other methods, in VASP (143 atoms): 5,919 s on 16 vCPUs (Intel Xeon)."]}